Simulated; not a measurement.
{"formula": "InP", "space_group": "F-43m", "property": "sound speeds, the Debye temperature, and rough estimates of the thermal conductivity", "method": {"name": "Christoffel's equation for sound, starting from the crystal as relaxed in AM05", "program": "VASP 6.6.1", "run_in": "AM05", "by_quantity": ["Debye temperature, longitudinal speed of sound, transverse speed of sound: AM05, from the elastic constants"], "in_general": "The elastic constants, from strained cells in the ground state's own method, give the speeds and the Debye temperature. Cahill's model gives the conductivity of a glass, and Slack's formula a rough one for the crystal, with no scattering calculated and the anharmonicity guessed from Poisson's ratio. In our test on 51 measured crystals, with r²SCAN's elastic constants, Slack's was typically off by a factor of 2.6, either way. The ground state's own program gives the stresses. Our own scripts fit the elastic constants to them, and apply the published formulas."}, "structure": {"cell": {"a": 5.886}, "sites": [["In", "4a", 0, 0, 0], ["P", "4c", 0.25, 0.25, 0.25]], "relaxed_in": "AM05", "starting_structure": "a measured one from the Crystallography Open Database"}, "values": {"longitudinal_sound_speed_of_a_polycrystal_in_km/s": 4.8, "shear_sound_speed_of_a_polycrystal_in_km/s": 2.65, "Debye_mean_of_the_sound_speeds_in_km/s": 2.92, "highest_sound_speed_in_any_direction_in_km/s": 5.11, "lowest_sound_speed_in_any_direction_in_km/s": 2.14, "acoustic_impedance_of_a_polycrystal_in_MRayl": 22.8, "Debye_temperature_from_the_elastic_constants_in_K": 296, "least_lattice_thermal_conductivity_at_300_K_by_Cahill's_model_in_W/(m_K)": 0.61, "lattice_thermal_conductivity_at_300_K_by_Slack's_formula_in_W/(m_K)": 13.2}, "notes_on_the_results": {"notes": ["Sound, from the elastic constants by VASP's AM05: in a polycrystal 4.80 km/s lengthwise and 2.65 in shear, from a bulk modulus of 64.9 GPa, a shear modulus of 33.3 GPa and a density of 4.75 g/cm³. Its acoustic impedance is 22.8 MRayl.", "The three waves' speeds in km/s are 4.45, 3.05 and 3.05 along a. Over all directions they range from 2.14 to 5.11.", "Debye temperature: 296 K, from a mean speed of 2.92 km/s, which is over the single crystal's directions and weights the slowest waves most.", "Cahill's model gives 0.61 W/(m K) at 300 K for the conductivity that its lattice would have as a glass, which is roughly the least that it could have.", "Slack's formula gives 13 W/(m K) at 300 K, for 2 atoms in the primitive cell and a Grüneisen parameter of 1.66, which is only guessed from Poisson's ratio, 0.28. No scattering of phonons was calculated."]}, "run_times": {"this_calculation": ["The learned potential PET-OMat, finite-difference Hessian to precondition DFT's relaxation, 2 runs (2 atoms): 11 s each on 4 vCPUs (AMD EPYC).", "VASP, AM05 relaxation in a fixed cell for the elastic constants, 2 runs (2 atoms, 1,024 k-points): 38 s (2 steps) and 55 s (3 steps) on 16 vCPUs (AMD EPYC).", "Together these used 26 vCPU-minutes."]}}